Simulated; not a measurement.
{"formula": "TiRhSn", "space_group": "P-62m", "property": "relaxed structure and formation energy", "method": {"name": "r²SCAN", "program": "dft", "known_error": "On alloys and other crystals with few anions or none in our tests, it missed measured formation enthalpies by 0.05 eV per atom and volumes by 1.5% on average. Its competing phases and elements may have used any of our builds. Put on one zero, their energies agreed within 0.13 meV per atom in nine of ten, but about one magnetic run in fifty ended in another state."}, "notes": ["A learned potential took the relaxation's first steps, and DFT finished it. No distortion of lower symmetry was looked for, except any that an order of spins or orbitals brings, so the crystal may be unstable against one.", "The values with spin–orbit coupling rest on a further run, with no atom moved and the spins started along c. All the others leave it out.", "The hull is built from a list of measured and predicted phases of these elements, in the same method. Most of those were relaxed by a learned potential and then loosely by DFT, which in a few left the potential's cell as it was.", "In our tests the cohesive energies of 22 transition metals missed by 0.4 eV per atom on average, and a compound carries its elements' errors in proportion.", "The states at the Fermi level are averaged over about 0.1 eV.", "A label such as Rh1 counts that element's sites, in the structure's order.", "The formation energy is relative to ω-Ti (lower in r²SCAN than its usual form), fcc Rh and grey Sn.", "r²SCAN puts grey tin, the reference for Sn, about 0.1 eV per atom too far below white tin, the metal (against the real difference in Mehl et al., arXiv:2010.07168). So a metal's formation energy can be about 0.1 eV too high for each Sn atom, as our fit to measured intermetallics also finds, with a wide scatter. That changes its energy above the hull only where elemental Sn is a competing phase."], "caution": "Some of these results are doubtful; see the notes after them.", "values": {"formation_energy_eV_per_atom": -0.62, "energy_above_hull_meV_per_atom": 81, "cohesive_energy_eV_per_atom": 5.08, "band_gap_eV": 0.0, "states_at_fermi_level_per_eV_per_atom": 0.34, "unenhanced_sommerfeld_coefficient_mJ_per_K2_per_mol_of_atoms": 0.81, "density_g_per_cm3": 8.77, "volume_Å3_per_atom": 17.01, "magnetic_order": "ferrimagnetic", "kind_of_order_is_decided_in_this_method": false, "net_moment_μB_per_formula_unit": 0.32, "formation_energy_with_spin_orbit_eV_per_atom": -0.618, "band_gap_with_spin_orbit_eV": 0.0, "states_at_fermi_level_with_spin_orbit_per_eV_per_atom": 0.35, "dimensions_of_bonding": 3, "is_polar": false, "nearest_neighbours_Å": {"Rh–Sn": 2.67, "Ti–Rh": 2.82}, "neighbours": {"Ti": "5 Rh (4 at 2.82 and 1 at 2.85 Å), 6 Sn (2 at 2.95 and 4 at 3.01 Å) and 2 Ti at 3.15 Å", "Rh1": "6 Sn at 2.67 Å, 3 Ti at 2.85 Å and 2 Rh at 3.15 Å", "Rh2": "3 Sn at 2.69 Å, 6 Ti at 2.82 Å and 2 Rh at 3.15 Å", "Sn": "4 Rh (2 at 2.67 and 2 at 2.69 Å), 6 Ti (2 at 2.95 and 4 at 3.01 Å) and 2 Sn at 3.15 Å [anticuboctahedron]"}, "lowest_mixture_of_other_formulas": [{"formula": "Ti7Rh7Sn6", "space_group": "Cm", "share_of_atoms": 0.952, "formation_energy_eV_per_atom": -0.736, "structure_is_from": "our own calculations"}, {"formula": "Sn", "share_of_atoms": 0.048}], "energy_above_that_mixture_meV_per_atom": 81}, "structure": {"cell": {"a": 7.497, "c": 3.145}, "sites": [["Ti", "3f", 0.3796, 0, 0], ["Rh", "1a", 0, 0, 0], ["Rh", "2d", "1/3", "2/3", 0.5], ["Sn", "3g", 0.7121, 0, 0.5]], "relaxed_in": "r²SCAN", "before_relaxation": {"source": "a calculated one from the Alexandria database", "space_group": "P-62m", "cell": {"a": 7.579, "c": 3.111}, "sites": [["Ti", "3f", 0.3771, 0, 0], ["Rh", "1a", 0, 0, 0], ["Rh", "2d", "1/3", "2/3", 0.5], ["Sn", "3g", 0.7091, 0, 0.5]]}}, "notes_on_the_results": {"notes": ["Another structure of this formula, one from Alexandria in space group Cm, lies 73 meV per atom below the crystal. That structure has a formation energy of −0.693 eV per atom and 18.5 Å³ per atom, and is listed with 6 atoms in its primitive cell. On its own mesh of k-points, that structure's gap is 0.5 eV in r²SCAN (a full calculation, which looks between those k-points, may find it up to 1 eV narrower, or closed).", "The magnetic order is undecided, since the lowest states are too close to rank with confidence. DFT often gives a metal weak moments that the real one lacks, so this one's may not be real.", "In its magnetic order, a distortion shifts atoms by up to 0.02 Å, which is averaged out in the structure that is given."]}, "run_times": {"relaxation_and_ground_state": ["The learned potential PET-MAD, first guess at the structure, which DFT may not use (9 atoms): 10 s on 4 vCPUs (Intel Xeon).", "r²SCAN single point, 10 runs (9 atoms): from 14 s (275 k-points, light settings) to 59 s (784 k-points, spin-polarised) on 4 vCPUs (Intel Xeon), summing to 5.4 min.", "r²SCAN single point, 2 runs (9 atoms, spin-polarised): 50 s (784 k-points) and 59 s (275 k-points, light settings) on 16 vCPUs (Intel Xeon).", "r²SCAN relaxation, 2 runs (9 atoms, spin-polarised, 5 steps): 10 s (300 k-points) and 60 s (784 k-points) on 16 vCPUs.", "r²SCAN single point, 3 runs (18 atoms, 150 k-points, spin-polarised, light settings): 49 s to 4.8 min each on 16 vCPUs, summing to 8.0 min.", "r²SCAN single point with band energies, 2 runs (9 atoms, 784 k-points, spin-polarised): 25 s (bands at 247 k-points) and 50 s (bands at 19 k-points) on 16 vCPUs.", "r²SCAN single point with density of states (9 atoms, 144 k-points, 1,152-point k-mesh for the density of states, spin-polarised): 22 s on 16 vCPUs (Intel Xeon).", "r²SCAN+SOC single point with density of states (9 atoms, 144 k-points, 1,152-point k-mesh for the density of states): 2.4 min on 16 vCPUs (Intel Xeon).", "Together these used 4.4 vCPU-hours."]}}